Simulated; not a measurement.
{"formula": "CaCu2In2", "space_group": "C2/m", "property": "Bader charges", "method": {"name": "r²SCAN, with Bader's analysis of the density", "program": "our DFT code", "known_error": "In our tests on over 100 crystals, our DFT code's and VASP's mean charges of an element differed by 0.01 e in the median, and by about 0.3 e at most, in perchlorates, where our DFT code's match a calculation with all the electrons."}, "notes": ["A Bader charge is not an oxidation state: in a salt it's usually smaller, and in an alloy it also counts how the atoms share the space.", "Our own script averages the atoms' charges, and gives any maximum of the density on a bond between two like atoms of a non-metal or metalloid to those atoms.", "Electrons between the atoms, as in an electride, count as an atom's unless the density has a maximum there."], "structure": {"cell": {"a": 10.4, "b": 4.199, "c": 5.029, "beta": 105.75}, "sites": [["Ca", "2a", 0, 0, 0], ["Cu", "4i", 0.2684, 0, 0.8804], ["In", "4i", 0.3497, 0, 0.4256]], "relaxed_in": "r²SCAN", "starting_structure": "a calculated one from the Alexandria database"}, "values": {"mean_charges_e": {"Ca": 1.41, "Cu": -0.57, "In": -0.14}, "mean_basin_volumes_Å3": {"Ca": 15.2, "Cu": 18.4, "In": 26.8}}, "ground_state": {"method": "r²SCAN", "program": "our DFT code", "energy_above_hull_meV_per_atom": 80, "magnetic_order": "none"}, "run_times": {"this_property": ["Our DFT code, r²SCAN single point with Bader charges (5 atoms, 864 k-points): 30 s on 4 vCPUs (AMD EPYC)."]}}